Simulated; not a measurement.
{"formula": "NaTl2BiF6", "space_group": "P2_1/c", "property": "orbital make-up of the electronic states", "method": {"name": "r²SCAN, with Löwdin's projections of the states", "program": "our DFT code", "known_error": "In our tests on 61 crystals, our DFT code and VASP agreed within 0.05 eV on a centre and 1 point on a share nine times in ten, but another choice of orbitals often changes a share by 10 to 60% of itself, and typically moves a centre by 0.1 eV, or by 0.3 for an early metal's d and 0.7 for a metal's p."}, "notes": ["Our DFT code projects the states on free atoms' orbitals, made orthogonal by Löwdin's method, and our own script averages over energy, so counts and shares are approximate.", "A shell's centre is the mean energy of the middle 80% of its filled states, over all its element's atoms, and its marks are the means around their 10% and 90% points. Its count includes its share of the bonds, so a formally empty shell has one too.", "What a shell has below the lowest energy that is counted, as in the 2s bands of N, O and F, is left out, so its count can be short.", "Energies are from the valence-band top, and states are counted down to −12 eV, or −17 for Tl 6s and Bi 6s. A shell may have gaps between its marks, so its centre is a mean and needn't be a level. Weight in a distant band can pull a mark far out, and the centre too.", "The shares of the highest filled and the lowest empty state are means over any states that are degenerate with them. Those within 0.3 eV can differ, since a flatter band nearby can outweigh that state.", "The rest of the states lies in shells that aren't named, such as most elements' outer s, or in no orbital, as between the atoms. Most metals' empty p shells aren't projected on, so their neighbours' counts and shares take in part of that weight.", "These states are calculated without spin–orbit coupling, which would split Bi 6p and Tl 6p.", "The remaining notes are on the crystal's structure and ground state.", "Without spin–orbit coupling, the gap in r²SCAN of a compound of Pb, Bi or Po can be far wider than the real one, as it is in PbTe and Bi₂Te₃.", "With spin–orbit coupling a gap in r²SCAN is usually too narrow, so it needn't be nearer the real one than the gap without."], "structure": {"cell": {"a": 6.385, "b": 6.297, "c": 10.9, "beta": 125.29}, "sites": [["Na", "2a", 0, 0, 0], ["Tl", "4e", 0.2357, 0.0113, 0.7484], ["Bi", "2d", 0.5, 0, 0.5], ["F", "4e", 0.1986, 0.2396, 0.4565], ["F", "4e", 0.2166, 0.741, 0.455], ["F", "4e", 0.3234, 0.0099, 0.2509]], "relaxed_in": "r²SCAN", "starting_structure": "a calculated one from the Alexandria database"}, "values": {"filled_shells": {"Tl 6s": {"electrons_per_atom": 1.9, "centre_eV": -2.3, "lower_mark_eV": -4.3, "upper_mark_eV": -0.6}, "Tl 6p": {"electrons_per_atom": 0.4, "centre_eV": -2.86, "lower_mark_eV": -4.5, "upper_mark_eV": -1.8}, "Bi 6s": {"electrons_per_atom": 1.8, "centre_eV": -7.08, "lower_mark_eV": -9.2, "upper_mark_eV": 0.0}, "Bi 6p": {"electrons_per_atom": 1.0, "centre_eV": -3.98, "lower_mark_eV": -4.3, "upper_mark_eV": -3.6}, "F 2p": {"electrons_per_atom": 5.6, "centre_eV": -2.6, "lower_mark_eV": -4.0, "upper_mark_eV": -1.3}}, "shares_within_0.3_eV_of_the_valence_band_top_percent": {"F 2p": 70, "Bi 6s": 23, "Tl 6s": 4, "Tl 6p": 1, "the rest": 1}, "shares_within_0.3_eV_of_the_conduction_band_bottom_percent": {"Tl 6p": 60, "Bi 6p": 18, "F 2p": 11, "Tl 6s": 1, "Bi 6s": 1, "the rest": 10}, "shares_of_the_highest_filled_state_percent": {"F 2p": 70, "Bi 6s": 23, "Tl 6s": 5, "Tl 6p": 1, "the rest": 1}, "shares_of_the_lowest_empty_state_percent": {"Tl 6p": 61, "Bi 6p": 17, "F 2p": 11, "the rest": 10}}, "ground_state": {"method": "r²SCAN", "program": "our DFT code", "energy_above_hull_meV_per_atom": 33, "magnetic_order": "none"}, "run_times": {"this_property": ["Our DFT code, r²SCAN single point with density of states (20 atoms, 48 k-points, 567-point k-mesh for the density of states): 23 s on 16 vCPUs (AMD EPYC)."]}}